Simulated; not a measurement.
{"material": "amorphous Ti₀.₆Hf₀.₄O₁.₇₁N₀.₁₉ on Si", "family": "amorphous insulators on silicon, germanium and other cubic channels", "design": {"channel": "Si", "host": "Ti", "guest": "Hf", "share": 0.4, "nitrogen": 0.1}, "what": "one periodic stack of amorphous Ti₀.₆Hf₀.₄O₁.₇₁N₀.₁₉ and Si(001), with two interfaces", "formula": "Hf16Ti24N10O81Si88", "method": "A stack is periodic, with two abrupt interfaces on Si(001), and has no native oxide, interlayer, hydrogen or fixed charge. The insulator has just enough extra anions to take the electrons of the faces' cut bonds. The insulator was melted and quenched between the faces by the learned potential PET-MAD, with every mass set to 25 u, under restraints that keep the channel whole, its back bonds free of anions, the anions apart and the film unpolarised. Then r²SCAN relaxed it for up to about eight steps at one k-point, with the channel's inner planes held, and lined up the two sides by the potentials at their atoms. The insulator's edges are medians over 6 cells of the glass alone, which PET-MAD quenched and r²SCAN relaxed. They are from PBE0 with 1/ε∞ of exact exchange, in one snapshot of PET-MAD's zero-point and 300 K vibrations. The channel's edges are HSE06's at r²SCAN's lattice, with the valence edge raised as spin–orbit coupling raises r²SCAN's. The code is our DFT code, but for the channel's lattice and spin–orbit shift and the glass's ε∞, which are VASP's.", "check_against_measurements": {"summary": "This method failed its check, against internal photoemission from one group on 12 channels and photoemission from seven groups on silicon. Between channels, a change in the insulator's conduction edge over the channel's valence edge was 0.68 eV off (root mean square), where 0.5 was allowed and predicting no change gives 0.70. A change of insulator was 0.69 eV off for electrons, against 0.64, and 0.87 for holes, against 0.92. Without silica, both were about twice as far off as predicting no change. Against internal photoemission, the conduction edges of insulators other than silica lay 0.5 eV too low on silicon, on average, and 0.5 eV too high on germanium. Barriers for holes were 0.7 eV too high on average, and Al₂O₃'s and HfO₂'s on silicon 0.9 to 2.3 eV too high. Nine of the alloy channels weren't compared, SiGe among them. The channel's gap, which the barrier for electrons subtracts, is unchecked, as are the density, the permittivity and the bonds.", "properties": {}}, "caveats": ["The potential feels no long-range field, and it sets where the ions near the interface end up, and so the interface's dipole. Melting eight pairs again in r²SCAN moved their mean barriers by up to 0.7 eV, and the standard errors leave that out.", "A stack has a gap if r²SCAN gives it over 0.3 eV at its one k-point. The others are averaged in, and the mean is unsound if they are the majority.", "By our own rule, a cell is partly crystallised if its cations' strongest Bragg peak is over half a perfect crystal's. Glassy ones have 0.15 to 0.4 of it, and some lie between.", "The hybrid's gaps of these glasses can miss those of real films by about 2 eV either way. Silica's is 9.9 eV against a measured 8.9 (Afanas'ev and Stesmans, 2000)."], "against_photoemission": "This very pair wasn't compared. In the check's TiO₂ on Si, the barrier for holes is 1.13 eV above one group's measured value. Nitrogen moves the valence edge, and this design may miss by another amount.", "this_stack": {"electron_barrier_ev": null, "hole_barrier_ev": null, "r2scan_gap_at_one_k_point_ev": 0.134}, "mean_of_all_stacks": {"electron_barrier_ev": null, "hole_barrier_ev": null, "percent_with_a_gap": 20.0}, "partly_crystallised": false, "strongest_bragg_peak_of_the_cations": 0.266, "mean_atom_of_the_channel_faces": {"bonds_to_insulator_anions": 2.0, "bonds_to_insulator_cations": 0.125, "bonds_along_the_face": 0.0, "share_with_under_four_bonds": 0.0}, "largest_force_left_ev_angstrom": 0.598, "quench_ps": 13.8, "structure_from_learned_potential": {"lattice_angstrom": [[10.88, 0.0, 0.0], [0.0, 10.88, 0.0], [0.0, 0.0, 31.138]], "sites_fractional": [["Si", 0.0287, 0.0183, 0.4406], ["Si", 0.2397, 0.2284, 0.443], ["Si", 0.0076, 0.5118, 0.4333], ["Si", 0.2033, 0.7326, 0.4401], ["Si", 0.5217, 0.0208, 0.4351], ["Si", 0.7209, 0.2362, 0.4361], ["Si", 0.5183, 0.5257, 0.4309], ["Si", 0.7399, 0.7154, 0.4357], ["Si", 0.1316, 0.3707, 0.3971], ["Si", 0.3745, 0.1251, 0.394], ["Si", 0.1189, 0.8762, 0.3921], ["Si", 0.3649, 0.6366, 0.3961], ["Si", 0.6207, 0.3759, 0.39], ["Si", 0.8756, 0.1249, 0.3984], ["Si", 0.6316, 0.8711, 0.396], ["Si", 0.8716, 0.6154, 0.3876], ["Si", 0.0004, 0.2495, 0.3522], ["Si", 0.2499, 0.9988, 0.3499], ["Si", 0.997, 0.7501, 0.3485], ["Si", 0.2507, 0.5008, 0.3516], ["Si", 0.4955, 0.2487, 0.3488], ["Si", 0.7539, 0.9997, 0.3517], ["Si", 0.498, 0.7537, 0.3513], ["Si", 0.7463, 0.4943, 0.3463], ["Si", 0.125, 0.125, 0.3057], ["Si", 0.375, 0.375, 0.3057], ["Si", 0.125, 0.625, 0.3057], ["Si", 0.375, 0.875, 0.3057], ["Si", 0.625, 0.125, 0.3057], ["Si", 0.875, 0.375, 0.3057], ["Si", 0.625, 0.625, 0.3057], ["Si", 0.875, 0.875, 0.3057], ["Si", 0.0, 0.0, 0.2621], ["Si", 0.25, 0.25, 0.2621], ["Si", 0.0, 0.5, 0.2621], ["Si", 0.25, 0.75, 0.2621], ["Si", 0.5, 0.0, 0.2621], ["Si", 0.75, 0.25, 0.2621], ["Si", 0.5, 0.5, 0.2621], ["Si", 0.75, 0.75, 0.2621], ["Si", 0.125, 0.375, 0.2184], ["Si", 0.375, 0.125, 0.2184], ["Si", 0.125, 0.875, 0.2184], ["Si", 0.375, 0.625, 0.2184], ["Si", 0.625, 0.375, 0.2184], ["Si", 0.875, 0.125, 0.2184], ["Si", 0.625, 0.875, 0.2184], ["Si", 0.875, 0.625, 0.2184], ["Si", 0.0, 0.25, 0.1747], ["Si", 0.25, 0.0, 0.1747], ["Si", 0.0, 0.75, 0.1747], ["Si", 0.25, 0.5, 0.1747], ["Si", 0.5, 0.25, 0.1747], ["Si", 0.75, 0.0, 0.1747], ["Si", 0.5, 0.75, 0.1747], ["Si", 0.75, 0.5, 0.1747], ["Si", 0.125, 0.125, 0.131], ["Si", 0.375, 0.375, 0.131], ["Si", 0.125, 0.625, 0.131], ["Si", 0.375, 0.875, 0.131], ["Si", 0.625, 0.125, 0.131], ["Si", 0.875, 0.375, 0.131], ["Si", 0.625, 0.625, 0.131], ["Si", 0.875, 0.875, 0.131], ["Si", 0.0005, 0.9983, 0.0895], ["Si", 0.2586, 0.2464, 0.0845], ["Si", 0.9994, 0.4987, 0.0861], ["Si", 0.2525, 0.7497, 0.0867], ["Si", 0.4926, 0.0059, 0.0862], ["Si", 0.7417, 0.263, 0.087], ["Si", 0.4998, 0.4978, 0.0841], ["Si", 0.7545, 0.7503, 0.0898], ["Si", 0.1342, 0.3765, 0.0432], ["Si", 0.3776, 0.1236, 0.0333], ["Si", 0.1232, 0.8752, 0.045], ["Si", 0.376, 0.6263, 0.0407], ["Si", 0.628, 0.3852, 0.035], ["Si", 0.8765, 0.1342, 0.0518], ["Si", 0.633, 0.8825, 0.0506], ["Si", 0.874, 0.6315, 0.0436], ["Si", 0.01, 0.2374, 0.0065], ["Si", 0.2075, 0.0181, 0.996], ["Si", 0.0224, 0.729, 0.9997], ["Si", 0.231, 0.5195, 0.9959], ["Si", 0.5434, 0.2203, 0.9905], ["Si", 0.7544, 0.0149, 0.0084], ["Si", 0.5233, 0.7527, 0.0067], ["Si", 0.7276, 0.5577, 0.9941], ["O", 0.2275, 0.8071, 0.485], ["O", 0.8695, 0.0298, 0.8068], ["O", 0.891, 0.9929, 0.5833], ["O", 0.2315, 0.8153, 0.7973], ["Hf", 0.0005, 0.9566, 0.9374], ["O", 0.5694, 0.8311, 0.5623], ["O", 0.0612, 0.5418, 0.5542], ["O", 0.1349, 0.5847, 0.7424], ["N", 0.2123, 0.103, 0.6441], ["O", 0.2533, 0.3827, 0.8532], ["O", 0.7058, 0.5647, 0.8107], ["Ti", 0.061, 0.4368, 0.7291], ["Ti", 0.1906, 0.4888, 0.8927], ["O", 0.4819, 0.854, 0.9701], ["Ti", 0.8578, 0.1648, 0.5758], ["N", 0.6536, 0.4659, 0.7045], ["Hf", 0.5747, 0.2088, 0.608], ["Ti", 0.881, 0.2062, 0.6876], ["O", 0.066, 0.6118, 0.6464], ["Hf", 0.2984, 0.9971, 0.7838], ["O", 0.4661, 0.6054, 0.5522], ["Hf", 0.8593, 0.7821, 0.7061], ["O", 0.1185, 0.0306, 0.7696], ["O", 0.8856, 0.2556, 0.8311], ["Hf", 0.6882, 0.1631, 0.9111], ["O", 0.6651, 0.12, 0.9832], ["O", 0.4514, 0.7327, 0.8953], ["O", 0.178, 0.3827, 0.6728], ["N", 0.2439, 0.3217, 0.592], ["O", 0.6325, 0.8995, 0.7823], ["O", 0.9434, 0.185, 0.6267], ["O", 0.0224, 0.9457, 0.8755], ["O", 0.1315, 0.126, 0.4475], ["O", 0.8672, 0.1688, 0.7454], ["N", 0.0918, 0.6303, 0.4549], ["O", 0.6166, 0.9781, 0.9055], ["O", 0.9893, 0.0566, 0.6943], ["Ti", 0.7489, 0.4922, 0.7593], ["Ti", 0.9625, 0.0064, 0.7545], ["O", 0.3243, 0.1723, 0.7957], ["O", 0.2067, 0.0741, 0.5511], ["Ti", 0.7191, 0.9301, 0.5841], ["O", 0.407, 0.9367, 0.8347], ["O", 0.4149, 0.9495, 0.7373], ["Hf", 0.593, 0.7939, 0.9236], ["N", 0.6288, 0.6689, 0.9758], ["O", 0.1216, 0.6202, 0.9907], ["O", 0.5333, 0.2407, 0.939], ["O", 0.2879, 0.2575, 0.492], ["Ti", 0.3015, 0.9976, 0.6067], ["Ti", 0.4914, 0.4547, 0.5278], ["O", 0.7546, 0.3027, 0.4806], ["O", 0.727, 0.2731, 0.5739], ["O", 0.4664, 0.2683, 0.6601], ["O", 0.4779, 0.6833, 0.803], ["O", 0.5998, 0.1292, 0.7309], ["Ti", 0.8893, 0.4039, 0.9238], ["Ti", 0.777, 0.1993, 0.798], ["Hf", 0.1287, 0.4743, 0.6066], ["Hf", 0.9697, 0.656, 0.5075], ["Hf", 0.5885, 0.9669, 0.8415], ["Ti", 0.6189, 0.9661, 0.7283], ["O", 0.9895, 0.7809, 0.9526], ["O", 0.0875, 0.1179, 0.9862], ["O", 0.9426, 0.2562, 0.5408], ["Hf", 0.9141, 0.656, 0.6064], ["O", 0.9116, 0.4945, 0.7538], ["O", 0.7851, 0.9453, 0.7144], ["O", 0.5332, 0.6874, 0.6228], ["O", 0.0171, 0.9582, 0.4882], ["Hf", 0.8245, 0.3991, 0.5278], ["O", 0.6256, 0.6212, 0.4483], ["O", 0.1199, 0.3344, 0.7676], ["N", 0.3539, 0.8503, 0.6392], ["O", 0.4632, 0.9747, 0.4808], ["O", 0.2609, 0.4735, 0.9474], ["Hf", 0.0301, 0.0192, 0.6345], ["Ti", 0.1336, 0.7458, 0.7549], ["Ti", 0.6396, 0.7125, 0.8013], ["O", 0.9443, 0.3047, 0.9663], ["O", 0.8218, 0.6302, 0.6675], ["Ti", 0.4994, 0.9678, 0.5376], ["O", 0.9284, 0.4782, 0.4788], ["Ti", 0.1995, 0.2679, 0.816], ["O", 0.6202, 0.1291, 0.4466], ["O", 0.341, 0.8715, 0.5551], ["O", 0.6654, 0.0262, 0.5391], ["O", 0.938, 0.3578, 0.6906], ["Ti", 0.6477, 0.6252, 0.5752], ["O", 0.5789, 0.8428, 0.688], ["O", 0.2628, 0.638, 0.6051], ["O", 0.9796, 0.8304, 0.6533], ["O", 0.6657, 0.046, 0.6214], ["O", 0.6613, 0.7958, 0.8548], ["N", 0.6727, 0.5123, 0.6176], ["O", 0.016, 0.7737, 0.5539], ["O", 0.2243, 0.6313, 0.8658], ["Ti", 0.3097, 0.2157, 0.5497], ["O", 0.8762, 0.1038, 0.9064], ["Ti", 0.6052, 0.2927, 0.7064], ["O", 0.4395, 0.6585, 0.7037], ["Hf", 0.6095, 0.6377, 0.6797], ["O", 0.7577, 0.3273, 0.902], ["N", 0.4335, 0.0936, 0.5797], ["Ti", 0.7864, 0.4411, 0.6533], ["O", 0.7128, 0.6872, 0.74], ["O", 0.835, 0.9522, 0.9716], ["O", 0.8272, 0.7411, 0.4769], ["O", 0.0268, 0.4601, 0.8949], ["O", 0.1452, 0.9002, 0.6013], ["Hf", 0.1435, 0.9012, 0.5309], ["Ti", 0.9619, 0.0901, 0.8546], ["O", 0.1889, 0.9529, 0.9498], ["Ti", 0.4055, 0.8188, 0.6962], ["O", 0.8138, 0.5254, 0.9527], ["Hf", 0.1711, 0.7617, 0.6454], ["O", 0.4533, 0.4547, 0.4713], ["O", 0.111, 0.1675, 0.8491], ["O", 0.9218, 0.459, 0.6137], ["O", 0.4751, 0.311, 0.558], ["N", 0.9811, 0.8209, 0.7514], ["O", 0.2178, 0.8024, 0.7067], ["O", 0.6507, 0.4837, 0.5304], ["N", 0.7222, 0.2631, 0.6646], ["O", 0.761, 0.7631, 0.5993], ["Hf", 0.3516, 0.7419, 0.8437], ["O", 0.6925, 0.3277, 0.7677], ["Ti", 0.4017, 0.7363, 0.5898], ["Ti", 0.2775, 0.265, 0.6485], ["O", 0.8289, 0.5933, 0.5501], ["O", 0.6583, 0.139, 0.8433]]}, "structure_after_r2scan": {"lattice_angstrom": [[10.88, 0.0, 0.0], [0.0, 10.88, 0.0], [0.0, 0.0, 31.138]], "sites_fractional": [["Si", 0.0302, 0.0136, 0.4378], ["Si", 0.2386, 0.2228, 0.4388], ["Si", 0.0053, 0.5156, 0.4326], ["Si", 0.2058, 0.7279, 0.4376], ["Si", 0.5276, 0.0245, 0.436], ["Si", 0.7302, 0.2362, 0.4381], ["Si", 0.5252, 0.5228, 0.4299], ["Si", 0.7378, 0.7181, 0.434], ["Si", 0.1289, 0.3708, 0.3971], ["Si", 0.3775, 0.122, 0.3933], ["Si", 0.1216, 0.8724, 0.3905], ["Si", 0.3661, 0.6296, 0.3962], ["Si", 0.6292, 0.3737, 0.3907], ["Si", 0.8766, 0.123, 0.3982], ["Si", 0.63, 0.8727, 0.3957], ["Si", 0.8715, 0.618, 0.3869], ["Si", 0.9998, 0.2487, 0.3518], ["Si", 0.2511, 0.9981, 0.349], ["Si", 0.997, 0.7499, 0.3474], ["Si", 0.2496, 0.4989, 0.351], ["Si", 0.4989, 0.2498, 0.349], ["Si", 0.7532, 0.0, 0.3512], ["Si", 0.497, 0.7522, 0.3513], ["Si", 0.7477, 0.4952, 0.3458], ["Si", 0.125, 0.125, 0.3057], ["Si", 0.375, 0.375, 0.3057], ["Si", 0.125, 0.625, 0.3057], ["Si", 0.375, 0.875, 0.3057], ["Si", 0.625, 0.125, 0.3057], ["Si", 0.875, 0.375, 0.3057], ["Si", 0.625, 0.625, 0.3057], ["Si", 0.875, 0.875, 0.3057], ["Si", 0.0, 0.0, 0.2621], ["Si", 0.25, 0.25, 0.2621], ["Si", 0.0, 0.5, 0.2621], ["Si", 0.25, 0.75, 0.2621], ["Si", 0.5, 0.0, 0.2621], ["Si", 0.75, 0.25, 0.2621], ["Si", 0.5, 0.5, 0.2621], ["Si", 0.75, 0.75, 0.2621], ["Si", 0.125, 0.375, 0.2184], ["Si", 0.375, 0.125, 0.2184], ["Si", 0.125, 0.875, 0.2184], ["Si", 0.375, 0.625, 0.2184], ["Si", 0.625, 0.375, 0.2184], ["Si", 0.875, 0.125, 0.2184], ["Si", 0.625, 0.875, 0.2184], ["Si", 0.875, 0.625, 0.2184], ["Si", 0.0, 0.25, 0.1747], ["Si", 0.25, 0.0, 0.1747], ["Si", 0.0, 0.75, 0.1747], ["Si", 0.25, 0.5, 0.1747], ["Si", 0.5, 0.25, 0.1747], ["Si", 0.75, 0.0, 0.1747], ["Si", 0.5, 0.75, 0.1747], ["Si", 0.75, 0.5, 0.1747], ["Si", 0.125, 0.125, 0.131], ["Si", 0.375, 0.375, 0.131], ["Si", 0.125, 0.625, 0.131], ["Si", 0.375, 0.875, 0.131], ["Si", 0.625, 0.125, 0.131], ["Si", 0.875, 0.375, 0.131], ["Si", 0.625, 0.625, 0.131], ["Si", 0.875, 0.875, 0.131], ["Si", 0.0016, 0.9967, 0.09], ["Si", 0.2579, 0.2459, 0.0845], ["Si", 0.9984, 0.4989, 0.0861], ["Si", 0.252, 0.7483, 0.0866], ["Si", 0.4945, 0.0032, 0.0862], ["Si", 0.7412, 0.2626, 0.0875], ["Si", 0.4998, 0.4956, 0.0842], ["Si", 0.754, 0.7499, 0.0894], ["Si", 0.1301, 0.3736, 0.0432], ["Si", 0.3763, 0.1189, 0.0335], ["Si", 0.1212, 0.8726, 0.0446], ["Si", 0.3738, 0.6216, 0.0408], ["Si", 0.626, 0.3804, 0.0343], ["Si", 0.8747, 0.1316, 0.0534], ["Si", 0.631, 0.8783, 0.0489], ["Si", 0.8706, 0.6285, 0.0429], ["Si", 0.0076, 0.2307, 0.0075], ["Si", 0.2062, 0.0142, 0.9962], ["Si", 0.019, 0.7265, 0.9999], ["Si", 0.2264, 0.516, 0.9965], ["Si", 0.5412, 0.2128, 0.9909], ["Si", 0.7568, 0.0126, 0.0091], ["Si", 0.5205, 0.7447, 0.0062], ["Si", 0.7246, 0.5502, 0.994], ["O", 0.2471, 0.8093, 0.4796], ["O", 0.8451, 0.0116, 0.8055], ["O", 0.8798, 0.9669, 0.5862], ["O", 0.2021, 0.8003, 0.7939], ["Hf", 0.0025, 0.9485, 0.9367], ["O", 0.6096, 0.8195, 0.5598], ["O", 0.0169, 0.499, 0.5489], ["O", 0.0889, 0.5692, 0.7445], ["N", 0.2058, 0.0928, 0.6387], ["O", 0.2481, 0.3695, 0.8548], ["O", 0.6434, 0.5494, 0.8069], ["Ti", 0.0059, 0.4241, 0.7414], ["Ti", 0.1802, 0.4764, 0.8932], ["O", 0.469, 0.8362, 0.9676], ["Ti", 0.8459, 0.1391, 0.5692], ["N", 0.6248, 0.452, 0.7043], ["Hf", 0.5832, 0.18, 0.6032], ["Ti", 0.8704, 0.1907, 0.6856], ["O", 0.061, 0.5889, 0.6366], ["Hf", 0.2696, 0.984, 0.783], ["O", 0.4724, 0.5861, 0.55], ["Hf", 0.8354, 0.7696, 0.7014], ["O", 0.0871, 0.021, 0.7732], ["O", 0.8618, 0.2395, 0.8274], ["Hf", 0.6755, 0.1468, 0.9107], ["O", 0.6647, 0.1134, 0.9827], ["O", 0.434, 0.7145, 0.8911], ["O", 0.1779, 0.3704, 0.6545], ["N", 0.253, 0.3091, 0.5798], ["O", 0.596, 0.9012, 0.7791], ["O", 0.9242, 0.163, 0.6247], ["O", 0.0214, 0.9323, 0.8733], ["O", 0.1327, 0.1201, 0.4481], ["O", 0.8398, 0.1523, 0.7422], ["N", 0.0885, 0.6343, 0.4555], ["O", 0.6027, 0.9585, 0.904], ["O", 0.9784, 0.0437, 0.6933], ["Ti", 0.6993, 0.4622, 0.7615], ["Ti", 0.9367, 0.9922, 0.753], ["O", 0.3013, 0.1571, 0.7963], ["O", 0.2208, 0.0579, 0.545], ["Ti", 0.7181, 0.9111, 0.598], ["O", 0.3761, 0.926, 0.8348], ["O", 0.3708, 0.9351, 0.7335], ["Hf", 0.5745, 0.7747, 0.9216], ["N", 0.6242, 0.6594, 0.9747], ["O", 0.12, 0.6194, 0.9909], ["O", 0.5258, 0.227, 0.939], ["O", 0.2972, 0.2523, 0.4866], ["Ti", 0.2948, 0.985, 0.6032], ["Ti", 0.5161, 0.435, 0.526], ["O", 0.7691, 0.2925, 0.4841], ["O", 0.7365, 0.2639, 0.5758], ["O", 0.4615, 0.2561, 0.6525], ["O", 0.4422, 0.6881, 0.7969], ["O", 0.5624, 0.1162, 0.724], ["Ti", 0.8806, 0.3878, 0.9243], ["Ti", 0.7534, 0.1763, 0.7972], ["Hf", 0.1368, 0.4599, 0.5959], ["Hf", 0.9552, 0.6572, 0.5058], ["Hf", 0.5596, 0.9547, 0.8408], ["Ti", 0.5962, 0.9563, 0.7233], ["O", 0.9866, 0.7749, 0.9518], ["O", 0.0885, 0.1147, 0.9869], ["O", 0.9478, 0.2283, 0.5392], ["Hf", 0.8912, 0.6305, 0.6138], ["O", 0.8653, 0.4649, 0.767], ["O", 0.7624, 0.9347, 0.7134], ["O", 0.5216, 0.6874, 0.6188], ["O", 0.0178, 0.9486, 0.4856], ["Hf", 0.8509, 0.3883, 0.5309], ["O", 0.6264, 0.6224, 0.4487], ["O", 0.0925, 0.3216, 0.7733], ["N", 0.333, 0.8287, 0.6356], ["O", 0.4807, 0.9813, 0.4846], ["O", 0.2532, 0.4687, 0.9474], ["Hf", 0.0237, 0.008, 0.6335], ["Ti", 0.1069, 0.732, 0.7511], ["Ti", 0.6051, 0.707, 0.7954], ["O", 0.9359, 0.2891, 0.9665], ["O", 0.8388, 0.5906, 0.6774], ["Ti", 0.5147, 0.9565, 0.54], ["O", 0.9158, 0.4831, 0.4761], ["Ti", 0.1832, 0.2568, 0.819], ["O", 0.6238, 0.1336, 0.4485], ["O", 0.3621, 0.8535, 0.5527], ["O", 0.6666, 0.0482, 0.5543], ["O", 0.929, 0.3446, 0.6928], ["Ti", 0.6411, 0.6249, 0.5733], ["O", 0.5463, 0.8283, 0.6874], ["O", 0.2521, 0.6154, 0.5949], ["O", 0.9798, 0.813, 0.6519], ["O", 0.6482, 0.0183, 0.6336], ["O", 0.6372, 0.7841, 0.8484], ["N", 0.6732, 0.5275, 0.6211], ["O", 0.05, 0.75, 0.5476], ["O", 0.2006, 0.6192, 0.8647], ["Ti", 0.3243, 0.1985, 0.5415], ["O", 0.8633, 0.0832, 0.9023], ["Ti", 0.5806, 0.2768, 0.7003], ["O", 0.4147, 0.6382, 0.6973], ["Hf", 0.5871, 0.6291, 0.6779], ["O", 0.7508, 0.3082, 0.9023], ["N", 0.4333, 0.0744, 0.5793], ["Ti", 0.7733, 0.4271, 0.6551], ["O", 0.6871, 0.6854, 0.7364], ["O", 0.8451, 0.956, 0.9732], ["O", 0.821, 0.7505, 0.4758], ["O", 0.0185, 0.4408, 0.8948], ["O", 0.1373, 0.8971, 0.596], ["Hf", 0.1509, 0.8922, 0.5241], ["Ti", 0.9496, 0.0687, 0.8524], ["O", 0.1883, 0.9506, 0.9492], ["Ti", 0.3746, 0.8011, 0.6939], ["O", 0.8091, 0.5123, 0.9524], ["Hf", 0.1537, 0.746, 0.637], ["O", 0.4724, 0.4436, 0.4711], ["O", 0.0891, 0.1651, 0.8528], ["O", 0.8882, 0.4386, 0.6104], ["O", 0.4907, 0.2875, 0.5526], ["N", 0.9573, 0.8118, 0.7471], ["O", 0.191, 0.7699, 0.7007], ["O", 0.6736, 0.4755, 0.5347], ["N", 0.7111, 0.2516, 0.6634], ["O", 0.7564, 0.767, 0.6291], ["Hf", 0.3236, 0.7338, 0.8427], ["O", 0.6557, 0.3009, 0.7672], ["Ti", 0.3897, 0.7138, 0.5855], ["Ti", 0.2793, 0.254, 0.6372], ["O", 0.8131, 0.6415, 0.5552], ["O", 0.6355, 0.1233, 0.8432]]}, "definitions": "The barrier for holes is the channel's valence edge less the insulator's, and that for electrons is the insulator's conduction edge less the channel's. By our own rule, the glass's valence edge passes over one filled level for every 20 anions, which in oxides usually puts it 0.2 to 0.7 eV under the highest, and with nitrogen can put it further. Its conduction edge passes over up to as many empty levels that are spread over fewer than ten atoms.", "notes_on_the_results": {"why_null": "Most of this design's stacks have no gap, so charge can cross their interfaces and pin the line-up. The mean barriers are left null, as are those of each stack with no gap."}, "run_times": ["r²SCAN and HSE06 on the channel's crystal in our DFT code (8 atoms): 26 s on 16 vCPUs (Intel Xeon).", "melt, quench and vibrations of the glass with PET-MAD, 6 runs (102 atoms): 1,006 to 1,178 s each on 4 vCPUs (Intel Xeon).", "r²SCAN relaxation of the glass in our DFT code, 6 runs (102 atoms): 224 to 1,643 s each on 16 vCPUs (AMD EPYC, Intel Xeon).", "levels of the glass in our DFT code, once with HSE06 and twice with dielectric-dependent PBE0, 6 runs (102 atoms): 353 to 1,717 s each on 16 vCPUs (AMD EPYC).", "melt and quench of the insulator on the channel with PET-MAD, 10 runs (219 atoms): 956 to 1,592 s each on 16 vCPUs (AMD EPYC, Intel Xeon).", "r²SCAN relaxation of the stack in our DFT code, 10 runs (219 atoms): 168 to 379 s each on 16 vCPUs (AMD EPYC, Intel Xeon)."]}